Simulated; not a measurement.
{"formula": "KSi2P3", "space_group": "C2/c", "property": "relaxed structure and ground state", "method": {"name": "revPBE", "program": "dft", "in_general": "The crystal is relaxed with density functional theory in a plane-wave PAW code, using revPBE, a GGA functional, with spin. DFT starts from a learned potential's guess (PET-MAD or PET-OMat) where that lies near the starting structure, and from the starting structure too where the guess goes far. A few collinear magnetic orders are tried wherever a moment survives, and the relaxation keeps the starting symmetry unless such an order lowers it. All this is at 0 K, for perfectly ordered crystals, without zero-point energy, spin–orbit coupling, a Hubbard U or long-range dispersion forces."}, "values": {"volume_Å3_per_atom": 23.76, "density_g_per_cm3": 2.19, "formation_energy_eV_per_atom": -0.361, "band_gap_eV": 1.07, "least_direct_gap_eV": 1.16, "magnetic_order": "none"}, "structure": {"cell": {"a": 10.289, "b": 10.288, "c": 21.703, "beta": 96.8}, "sites": [["K", "8f", 0.0787, 0.1878, 0.0659], ["K", "8f", 0.1707, 0.4373, 0.4339], ["Si", "4e", 0, 0.0603, 0.25], ["Si", "4e", 0, 0.5649, 0.25], ["Si", "8f", 0.0304, 0.1874, 0.8714], ["Si", "8f", 0.2198, 0.4374, 0.6291], ["Si", "8f", 0.2477, 0.1874, 0.75], ["P", "8f", 0.0796, 0.3128, 0.567], ["P", "8f", 0.1018, 0.4303, 0.186], ["P", "8f", 0.1162, 0.0548, 0.6846], ["P", "8f", 0.1338, 0.1948, 0.3141], ["P", "8f", 0.1489, 0.3199, 0.8154], ["P", "8f", 0.1711, 0.0621, 0.933]], "relaxed_in": "revPBE", "starting_structure": "a measured one from the Crystallography Open Database", "before_relaxation": {"space_group": "C2/c", "cell": {"a": 10.133, "b": 10.138, "c": 21.118, "beta": 96.88}, "sites": [["K", "8f", 0.079, 0.1879, 0.067], ["K", "8f", 0.1706, 0.4373, 0.433], ["Si", "4e", 0, 0.061, 0.25], ["Si", "4e", 0, 0.564, 0.25], ["Si", "8f", 0.031, 0.1875, 0.8736], ["Si", "8f", 0.2192, 0.4375, 0.6266], ["Si", "8f", 0.2484, 0.1877, 0.75], ["P", "8f", 0.0787, 0.3125, 0.5639], ["P", "8f", 0.1013, 0.4301, 0.1847], ["P", "8f", 0.1156, 0.0556, 0.6838], ["P", "8f", 0.134, 0.1953, 0.3153], ["P", "8f", 0.1488, 0.3195, 0.8164], ["P", "8f", 0.1718, 0.0623, 0.9361]]}}, "measured": ["Measured at an unlisted temperature: a = 10.133 Å, b = 10.138 Å, c = 21.118 Å and β = 96.88° (Feng et al., Journal of Solid State Chemistry, 2013; COD 1562574). The relaxed volume is 5.9% larger. In the measured cell, the relaxed fractional coordinates put every atom within 0.07 Å of its measured place."], "notes_on_the_results": {"notes": ["Relaxed KSi₂P₃: space group C2/c, 48 atoms in the primitive cell, 23.76 Å³ per atom, 2.19 g/cm³", "Neighbours: K1 and K2 have 8 P at 3.39 to 3.64 Å and 2 K at 3.63 to 3.65 Å. Si1, Si2 and Si5 have 4 P at 2.29 to 2.30 Å [SiP₄ tetrahedron, angles 105 to 118°]. Si3 and Si4 have 4 P at 2.25 to 2.28 Å [SiP₄ tetrahedron, angles 107 to 116°]. P1 and P6 have 2 Si at 2.25 to 2.26 Å (107 to 108° apart) and 4 K at 3.39 to 3.64 Å. P2, P3, P4 and P5 have 3 Si at 2.28 to 2.30 Å and 2 K at 3.57 to 3.59 Å. The shortest Si–Si distance is 3.60 Å.", "Formation energy: −0.361 eV per atom, from bcc K (space group Im-3m), Si (space group Fd-3m) and black P (space group Cmce; measured enthalpies usually start from red P or else from white P, which lies higher).", "Magnetism: no moments survive from a start with parallel spins.", "Band gap (revPBE): 1.07 eV, indirect, from a point near k = (0.27, 0.27, 0) to Γ. At their nearest, the two edges' k-points lie 0.23 Å⁻¹ apart. The least direct gap is 1.16 eV, at a point near k = (0.04, 0.02, 0.17). Here k is in the reciprocal axes of the conventional cell."]}, "run_times": {"this_calculation": ["The learned potential PET-MAD, first guess at the structure, which DFT may not use (48 atoms): 13 s on 4 vCPUs (AMD EPYC).", "revPBE single point (48 atoms, 15 k-points, spin-polarised): 24 s on 16 vCPUs (Intel Xeon).", "revPBE relaxation, 3 runs (48 atoms): from 18 s (15 k-points, 4 steps) to 38 s (15 k-points, 6 steps) on 16 vCPUs, summing to 91 s.", "revPBE single point with band energies, 5 runs (48 atoms, 15 k-points): from 11 s (bands at 10 k-points) to 35 s (bands at 45 k-points) on 16 vCPUs, summing to 1.8 min.", "Together these used 61 vCPU-minutes."]}}